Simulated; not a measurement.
{"formula": "SnNb2O6", "space_group": "R3", "property": "Seebeck coefficient against doping and temperature", "of": {"carriers": "electrons"}, "method": {"name": "Boltzmann equation at a constant relaxation time, on HSE06's bands with spin–orbit coupling, as our own script fitted them to its levels and r²SCAN's", "program": "The DFT code and BoltzTraP2 26.3.1", "known_error": "In our only tests with gaps over 1 eV in r²SCAN, on three oxides and TiCoSb, whose gaps reach 2.2 eV, it fell short of all 14 measured coefficients, typically by a third."}, "notes": ["BoltzTraP2 interpolated the bands from 40 k-points that symmetry leaves distinct, and misses further points near the edges by about 1 meV.", "Each mass is that of one parabolic band with as many electrons and the same conductivity or Seebeck coefficient.", "The values without an axis are for grains of all orientations side by side.", "While one sign of carrier conducts, the coefficient depends on how the relaxation time changes with energy, and not on its length. The second set of values has scattering in proportion to the density of states, which in doped crystals missed measurements by more, nearly always falling short, and sometimes had the wrong sign.", "The highest power factor is sought among the dopings of 10¹⁷ to 10²¹ per cm³ that give the coefficient the carriers' own sign, and leave the Fermi level within 0.5 eV of the gap.", "Doping only moves the Fermi level in the static crystal's bands, which is crude at 10²¹ per cm³. Phonon drag and polarons are left out, and whether the crystal can be so doped or so heated isn't calculated.", "The remaining notes are on the crystal's structure and ground state.", "The gap in r²SCAN is typically 20 to 30% too narrow, by our tests."], "caution": "Some of these results are doubtful; see the notes after them.", "values": {"net_doping_per_cm3": [1e+18, 1e+19, 1e+20, 1e+21], "seebeck_coefficient_microvolt_per_K": {"300 K": [-746, -547, -348, -140], "600 K": [-754, -555, -356, -145], "900 K": [-783, -584, -386, -185]}, "seebeck_coefficient_with_scattering_by_density_of_states_microvolt_per_K": {"300 K": [-760, -562, -364, -169], "600 K": [-784, -586, -386, -181], "900 K": [-835, -636, -438, -244]}, "seebeck_coefficient_by_axis_microvolt_per_K": {"a": {"300 K": [-747, -548, -349, -140], "600 K": [-751, -552, -352, -140], "900 K": [-752, -553, -353, -141]}, "c": {"300 K": [-730, -531, -332, -127], "600 K": [-798, -603, -405, -218], "900 K": [-1005, -808, -612, -436]}}, "conductivity_over_relaxation_time_1e18_per_ohm_m_s": {"300 K": [0.0022, 0.022, 0.21, 1.9], "600 K": [0.0013, 0.013, 0.13, 1.1], "900 K": [0.001, 0.01, 0.1, 0.9]}, "conductivity_over_relaxation_time_by_axis_1e18_per_ohm_m_s": {"a": {"300 K": [0.003, 0.03, 0.3, 2.6], "600 K": [0.0019, 0.019, 0.18, 1.6], "900 K": [0.0013, 0.013, 0.13, 1.1]}, "c": {"300 K": [0.00042, 0.0042, 0.041, 0.33], "600 K": [0.00026, 0.0026, 0.025, 0.23], "900 K": [0.00038, 0.0038, 0.038, 0.4]}}, "fermi_level_above_the_conduction_band_bottom_eV": {"300 K": [-0.19, -0.13, -0.07, 0.0], "600 K": [-0.4, -0.28, -0.16, -0.03], "900 K": [-0.62, -0.44, -0.27, -0.07]}, "conductivity_mass_in_electron_masses": {"300 K": [13, 13, 13, 15], "600 K": [21, 21, 21, 25], "900 K": [28, 28, 28, 31]}, "seebeck_mass_in_electron_masses": {"300 K": [7.1, 7.0, 6.9, 5.5], "600 K": [3.8, 3.8, 3.7, 2.9], "900 K": [3.1, 3.1, 3.1, 2.8]}, "highest_power_factor_over_relaxation_time_1e10_W_per_m_K2_s": {"300 K": 4.2, "600 K": 2.8, "900 K": 3.1}, "doping_at_that_power_factor_per_cm3": {"300 K": 5e+20, "600 K": 5e+20, "900 K": 9e+20}, "seebeck_coefficient_at_that_power_factor_microvolt_per_K": {"300 K": -201, "600 K": -204, "900 K": -199}, "gap_of_these_bands_eV": 3.21}, "structure": {"cell": {"a": 10.56, "c": 11.664}, "sites": [["Sn", "3a", 0, 0, 0], ["Sn", "3a", 0, 0, 0.2713], ["Sn", "3a", 0, 0, 0.6055], ["Nb", "9b", 0.0043, 0.6559, 0.8281], ["Nb", "9b", 0.0184, 0.3386, 0.1247], ["O", "9b", 0.021, 0.5101, 0.4444], ["O", "9b", 0.0517, 0.3803, 0.9737], ["O", "9b", 0.0519, 0.676, 0.9789], ["O", "9b", 0.0891, 0.1781, 0.1266], ["O", "9b", 0.1793, 0.3599, 0.5034], ["O", "9b", 0.1987, 0.0998, 0.5029]], "relaxed_in": "r²SCAN", "starting_structure": "a guess, made by putting other elements into another crystal's structure, and relaxing or resizing it with learned potentials"}, "ground_state": {"method": "r²SCAN", "program": "dft", "energy_above_hull_meV_per_atom": 29, "magnetic_order": "none"}, "notes_on_the_results": {"notes": ["The electrons are so heavy that they may hop rather than move in bands, which the calculation assumes.", "The bands are r²SCAN's, corrected by a fit to HSE06's own levels at 36 k-points. Near the edges the fit misses a point that is left out of it by about 2 meV, on average.", "The bands have a gap of 3.21 eV, against a gap of 2.51 eV in r²SCAN with spin–orbit coupling.", "Within 0.3 eV of their bottom, the conduction bands have minima at the zone-boundary point k = (0.5, 0.5, 0) (one valley, in one spin–orbit branch) and at the zone-boundary point k = (0.5, 0.5, 0) (3 valleys, in one spin–orbit branch, 0.01 eV higher). Here k is in the reciprocal axes of the conventional cell. Valleys with a barrier of under 15 meV between them count as one. Where the coupling parts the spins, a valley that is named for a point may lie beside it.", "The remaining notes are on the crystal's structure and ground state.", "The crystal lies 29 meV per atom above another structure of this formula, a measured one (COD 9004194) in space group C2/c."]}, "run_times": {"this_property": ["r²SCAN+SOC single point with band energies, 4 runs (27 atoms, 32 k-points): from 24 s (bands at 6 k-points) to 1.9 min (bands at 66 k-points) on 16 vCPUs, summing to 3.9 min.", "Gaussian-process model of a hybrid's correction to the bands, 3 runs: 1 to 2 s each on 4 vCPUs (AMD EPYC), summing to 4 s.", "HSE06+SOC single point with band energies, 5 runs (27 atoms, 3×3×3 k-mesh, bands at 6 k-points, light settings): 6.7 to 14 min each on 16 vCPUs (Intel Xeon), summing to 53 min.", "BoltzTraP2, band interpolation and Boltzmann transport (27 atoms, 22 bands, 40 irreducible k-points): 4 s on 4 vCPUs (AMD EPYC).", "BoltzTraP2, band interpolation and search for valleys (27 atoms, 22 bands, 40 irreducible k-points): 2 s on 4 vCPUs (AMD EPYC).", "Together these used 15 vCPU-hours."]}}